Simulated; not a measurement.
{"formula": "Sr3Ir4Zn2", "space_group": "C2/m", "property": "Bader charges", "method": {"name": "r²SCAN, with Bader's analysis of the density", "program": "our DFT code", "known_error": "In our tests on over 100 crystals, our DFT code's and VASP's mean charges of an element differed by 0.01 e in the median, and by about 0.3 e at most, in perchlorates, where our DFT code's match a calculation with all the electrons."}, "notes": ["Sites are numbered by element in the order of the structure's list, and are given only where an element's atoms differ by 0.05 e or more.", "A Bader charge is not an oxidation state: in a salt it's usually smaller, and in an alloy it also counts how the atoms share the space.", "Our own script averages the atoms' charges, and gives any maximum of the density on a bond between two like atoms of a non-metal or metalloid to those atoms.", "Electrons between the atoms, as in an electride, count as an atom's unless the density has a maximum there.", "The values leave out spin–orbit coupling.", "The remaining notes are on the crystal's structure and ground state.", "The magnetic orders were compared without spin–orbit coupling, which is strong on Ir, and can change which is lowest."], "caution": "The crystal's structure or ground state is in some doubt; see the notes after the results.", "values": {"mean_charges_e": {"Sr": 1.35, "Ir": -1.08, "Zn": 0.14}, "charges_of_unlike_sites_e": {"Ir1": -1.23, "Ir2": -0.94}, "mean_basin_volumes_Å3": {"Sr": 19.8, "Ir": 27.2, "Zn": 17.3}}, "structure": {"cell": {"a": 11.124, "b": 4.401, "c": 8.524, "beta": 103.59}, "sites": [["Sr", "2a", 0, 0, 0], ["Sr", "4i", 0.3726, 0, 0.6247], ["Ir", "4i", 0.0813, 0, 0.6289], ["Ir", "4i", 0.2399, 0, 0.9222], ["Zn", "4i", 0.3327, 0, 0.2313]], "relaxed_in": "r²SCAN", "starting_structure": "a calculated one from the Open Quantum Materials Database"}, "ground_state": {"method": "r²SCAN", "program": "our DFT code", "energy_above_hull_meV_per_atom": 1, "magnetic_order": "ferromagnetic", "kind_of_order_is_decided_in_this_method": false}, "notes_on_the_results": {"notes": ["The remaining notes are on the crystal's structure and ground state.", "The magnetic order is undecided, since the lowest states are too close to rank with confidence. DFT often gives a metal weak moments that the real one lacks, so this one's may not be real."]}, "run_times": {"this_property": ["Our DFT code, r²SCAN single point with Bader charges (9 atoms, 480 k-points, spin-polarised): 49 s on 16 vCPUs (AMD EPYC)."]}}